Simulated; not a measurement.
{"formula": "MoSe2", "space_group": "P-6m2", "property": "one free layer's structure and bands, and the energy to peel it off the crystal", "method": {"name": "r²SCAN+rVV10, with HSE06 for the gap that is marked so", "program": "dft", "known_error": "In our tests its exfoliation energies lay within the wide scatter of measurements for three crystals and 35% under the one measurement for a fourth, the gaps of 11 monolayers were on average a fifth narrower than tunnelling spectra give on a substrate (which itself narrows them), and the ionisation energies of three dichalcogenides were within 0.15 eV of the usual values on a substrate, so that with the narrow gaps their affinities came out 0.4 to 0.6 eV too large, while wide-gap BN's ionisation energy was 1.5 eV too small. Those tests were all without HSE06."}, "notes": ["The layer's values leave out spin–orbit coupling.", "The shortest contact between the crystal's layers is Se–Se.", "The layer was relaxed with about 14 Å of vacuum between its images, keeping its symmetry, and wasn't tested for distortions or unstable vibrations. Its cell is converged to about 0.3% by its stress, with any steps made between relaxations in fixed cells.", "The space group and the ground state are the bulk crystal's, as are the sizes of the errors in the later notes, though their warnings about the method hold for the layer too.", "The remaining notes are on the crystal's structure and ground state.", "The gap in r²SCAN+rVV10 is typically 20 to 30% too narrow, by our tests."], "caution": "Some of these results are doubtful; see the notes after them.", "structure": {"free_layer": {"layer_group_in_its_standard_setting": "p-6m2", "cell": {"a": 3.302, "b": 3.302, "gamma": 120.0}, "columns": ["element", "x", "y", "height_Å"], "atoms": [["Mo", 0.0, 0.0, 0.0], ["Se", 0.6667, 0.3333, -1.657], ["Se", 0.6667, 0.3333, 1.657]], "relaxed_in": "r²SCAN+rVV10"}, "bulk_crystal": {"cell": {"a": 3.302, "c": 7.165}, "sites": [["Mo", "1a", 0, 0, 0], ["Se", "2h", "1/3", "2/3", 0.2314]], "relaxed_in": "r²SCAN+rVV10", "starting_structure": "a calculated one from the Alexandria database"}}, "values": {"exfoliation_energy_meV_per_Å2": 14.4, "exfoliation_energy_meV_per_atom": 45, "exfoliation_energy_from_a_better_stacking_meV_per_Å2": 22.7, "layer_band_gap_eV": 1.57, "layer_gap_is_direct": true, "layer_valence_top_at": "K", "layer_conduction_bottom_at": "K", "layer_band_gap_hse06_eV": 1.92, "layer_ionisation_energy_eV": 5.58, "layer_electron_affinity_eV": 4.01, "layer_magnetic_order": "none", "layer_thickness_between_outermost_nuclei_Å": 3.31, "layer_strain_when_freed_percent": 0.0, "layer_spacing_in_the_crystal_Å": 7.16, "shortest_contact_between_layers_Å": 3.85}, "ground_state": {"method": "r²SCAN+rVV10", "program": "dft", "energy_above_hull_meV_per_atom": 26, "magnetic_order": "none"}, "notes_on_the_results": {"notes": ["By an estimate from runs of rigid layers, the crystal would gain 8.3 meV/Å² by sliding its layers to another stacking.", "Where the edges lie is less sure than the gap, since other valleys may come close.", "In HSE06, by the DFT code, at the same positions and without spin–orbit coupling, the layer's gap is 1.92 eV, direct or nearly so. The crystal's gap in HSE06 is 1.80 eV.", "The remaining notes are on the crystal's structure and ground state.", "The crystal lies 26 meV per atom above another structure of this formula, one from the Materials Project in space group R3m.", "Another structure of this formula, one from the Materials Project in space group P6_3/mmc, lies 20 meV per atom below the crystal."]}, "run_times": {"this_property": ["r²SCAN+rVV10 single point, 19 runs (3 atoms): from 5 s to 9 s (both of those: 196 k-points) on 4 vCPUs (AMD EPYC), summing to 2.2 min.", "r²SCAN+rVV10 relaxation in a fixed cell, 2 runs (3 atoms, 49 k-points, cell with vacuum): 5 s (3 steps) and 8 s (4 steps) on 4 vCPUs (AMD EPYC).", "r²SCAN+rVV10 single point with band energies, 2 runs (3 atoms, 49 k-points, cell with vacuum): 7 s (bands at 18 k-points) and 12 s (bands at 63 k-points) on 4 vCPUs (AMD EPYC).", "HSE06 single point with band energies, 2 runs (3 atoms): 13 s (256 k-points, bands at 3 k-points) and 16 s (98 k-points, bands at 5 k-points, cell with vacuum) on 16 vCPUs (AMD EPYC).", "Together these used 19 vCPU-minutes."]}}